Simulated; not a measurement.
{"formula": "Na3TcCl7", "space_group": "Cm", "property": "Bader charges", "method": {"name": "r²SCAN+rVV10, with Bader's analysis of the density", "program": "our DFT code", "known_error": "In our tests on over 100 crystals, our DFT code's and VASP's mean charges of an element differed by 0.01 e in the median, and by about 0.3 e at most, in perchlorates, where our DFT code's match a calculation with all the electrons."}, "notes": ["Sites are numbered by element in the order of the structure's list, and are given only where an element's atoms differ by 0.05 e or more.", "A Bader charge is not an oxidation state: in a salt it's usually smaller, and in an alloy it also counts how the atoms share the space.", "Our own script averages the atoms' charges, and gives any maximum of the density on a bond between two like atoms of a non-metal or metalloid to those atoms.", "The remaining notes are on the crystal's structure and ground state.", "Without a U, the gap in r²SCAN+rVV10 of a compound with moments on an open d shell can be several times too narrow.", "r²SCAN+rVV10 can choose the wrong magnetic order, or give one to a crystal that really has none."], "values": {"mean_charges_e": {"Na": 0.89, "Tc": 1.73, "Cl": -0.63}, "charges_of_unlike_sites_e": {"Cl1": -0.85, "Cl2": -0.57, "Cl3": -0.63, "Cl4": -0.59, "Cl5": -0.57}, "mean_basin_volumes_Å3": {"Na": 9.7, "Tc": 12.4, "Cl": 32.8}}, "structure": {"cell": {"a": 10.66, "b": 8.549, "c": 6.602, "beta": 94.81}, "sites": [["Na", "2a", 0, 0, 0], ["Na", "4b", 0.172, 0.2682, 0.4744], ["Tc", "2a", 0.657, 0, 0.9721], ["Cl", "2a", 0.0748, 0, 0.3899], ["Cl", "2a", 0.5316, 0, 0.2486], ["Cl", "2a", 0.7928, 0, 0.6965], ["Cl", "4b", 0.03, 0.3045, 0.8035], ["Cl", "4b", 0.2884, 0.3042, 0.1246]], "relaxed_in": "r²SCAN+rVV10", "starting_structure": "a calculated one from the Alexandria database"}, "ground_state": {"method": "r²SCAN+rVV10", "program": "our DFT code", "energy_above_hull_meV_per_atom": 79, "magnetic_order": "antiferromagnetic"}, "notes_on_the_results": {"notes": ["The basins leave out 9% of the cell, where the density is under 0.001 electrons per bohr³."]}, "run_times": {"this_property": ["Our DFT code, r²SCAN+rVV10 single point with Bader charges (22 atoms, 72 k-points, spin-polarised): 43 s on 16 vCPUs (AMD EPYC)."]}}